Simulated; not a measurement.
{"formula": "HoRuGa3", "space_group": "Pm-3m", "property": "Mössbauer parameters", "of": {"nucleus": "99Ru"}, "method": {"name": "r²SCAN", "program": "our DFT code", "known_error": "In our tests its isomer shifts missed 11 measured ones by 0.06 mm/s on average, of a range of 1.9."}, "notes": ["The parameters are for atoms at rest. Velocities are for the γ ray of 89.4 keV. The coupling is eQVzz, for the excited level's tabulated quadrupole moment Q of +231 mb (Stone, IAEA, INDC(NDS)-0833, 2021).", "The isomer shift is against Ru metal, from the density at the nucleus by a straight line that is fitted to the measured shifts of 11 sites. Four of those are complex ions, which we calculated in salts of our own choice. We haven't compared this nucleus's calculated couplings with measured ones. Any hyperfine field from the 4f moments of Ho is left out.", "The remaining notes are on the crystal's structure and ground state.", "Ho is calculated as trivalent, with its 4f electrons held in the core, so their moment and levels are left out. Its PAW file is pslibrary's, regenerated with an added f projector that was set by agreement with VASP."], "caution": "Some of these results are doubtful; see the notes after them.", "values": {"sites": {"Ru": {"isomer_shift_mm_per_s": -0.41, "quadrupole_coupling_mm_per_s": 0.23, "Vzz_1e21_V_per_m2": 2.96, "asymmetry": 0, "Vzz_axis": "along ⟨100⟩"}}}, "structure": {"cell": {"a": 6.358}, "sites": [["Ho", "3c", 0, 0.5, 0.5], ["Ru", "3d", 0.5, 0, 0], ["Ga", "1b", 0.5, 0.5, 0.5], ["Ga", "8g", 0.2107, 0.2107, 0.2107]], "relaxed_in": "r²SCAN", "starting_structure": "a calculated one from the Materials Project"}, "ground_state": {"method": "r²SCAN", "program": "our DFT code", "energy_above_hull_meV_per_atom": 0, "magnetic_order_without_4f_moments": "none"}, "notes_on_the_results": {"notes": ["At Ru, a coarser mesh of k-points changes the quadrupole coupling by 0.01 mm/s.", "By Löwdin's projections, Ru's d orbitals hold 7.47 electrons, and dxy + dx²−y² − (dxz + dyz)/2 − dz² is +0.09, with z along the axis of Vzz. These counts move charge from anions to cations, so they compare only between sites with like neighbours, and to about 0.03 electron. A positive imbalance makes Vzz more positive, but uneven p orbitals, which aren't counted, often outweigh it."]}, "run_times": {"this_property": ["Our DFT code, r²SCAN single point with electric field gradients, 2 runs (15 atoms): 19 s (500 k-points) and 24 s (686 k-points) on 4 vCPUs (AMD EPYC).", "Our DFT code, r²SCAN single point (15 atoms, 500 k-points): 30 s on 4 vCPUs (AMD EPYC).", "Together these used 4.9 vCPU-minutes."]}}